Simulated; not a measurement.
{"formula": "Ta2MnPt9", "space_group": "P4/mmm", "property": "magnetic moments under pressure", "method": {"name": "r²SCAN, from cells of slightly less and more volume with the shape and atoms relaxed, at 0 K", "program": "dft", "known_error": "In our tests of r²SCAN on three strongly magnetic metals, the net moment's fall with pressure was within 12% of the measured one in two of them, but three times too small in YFe₂, and in 29 crystals whose d ln m/d ln V was 1 or more, another meta-GGA found no magnetic order in half, and typically differed by a factor of two in the rest."}, "notes": ["The values leave out spin–orbit coupling.", "The remaining notes are on the crystal's structure and ground state.", "r²SCAN can give a metal moments that are too large, or that the real one lacks, and can choose the wrong order."], "structure": {"cell": {"a": 3.964, "c": 11.829}, "sites": [["Ta", "2g", 0, 0, 0.3254], ["Mn", "1a", 0, 0, 0], ["Pt", "1c", 0.5, 0.5, 0], ["Pt", "2e", 0, 0.5, 0.5], ["Pt", "2h", 0.5, 0.5, 0.3357], ["Pt", "4i", 0, 0.5, 0.1704]], "relaxed_in": "r²SCAN", "starting_structure": "a calculated one from the Alexandria database"}, "values": {"log_moment_slope_with_log_volume": 0.26, "hydrostatic_bulk_modulus_GPa": 254}, "ground_state": {"method": "r²SCAN", "program": "dft", "energy_above_hull_meV_per_atom": 26, "magnetic_order": "antiferromagnetic"}, "notes_on_the_results": {"notes": ["With 2% less and more volume (steps of 0.02 in ln V), and the shape and atoms relaxed, in the same magnetic order, the pressure changes by +5.35 and −4.81 GPa, which is a bulk modulus of 254 GPa. Each 1% of volume changes a by 0.32% and c by 0.36%.", "The integral of the spin density's size, which is 0.40 μB per atom, changes by −0.52% when squeezed and by +0.51% when stretched, so d ln m/d ln V is 0.26."]}, "run_times": {"this_property": ["r²SCAN relaxation in a fixed cell, 6 runs (24 atoms, 280 k-points, spin-polarised): from 51 s to 2.7 min (both of those: 3 steps) on 16 vCPUs, summing to 9.5 min."]}}